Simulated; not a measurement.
{"formula": "C12H24S4", "space_group": "P2_1", "property": "band gap", "method": {"name": "HSE06, without phonons or spin–orbit coupling, but for the values that name the coupling", "program": "dft", "known_error": "In our tests on crystals of molecules or rare-gas atoms, HSE06's gap was 2 to 4.6 eV narrower than our G₀W₀'s and 3.8 narrower than one measured band gap, though 0.3 above one edge of absorption."}, "notes": ["HSE06's band edges were sought on its k-mesh, at points where the ground state's bands lie at or near their edges, and where its own levels pointed to a narrower gap. So a place that symmetry doesn't fix is usually taken from those bands, and is only rough.", "Coordinates of k are in the reciprocal axes of the conventional cell."], "structure": {"cell": {"a": 5.362, "b": 7.917, "c": 17.527, "beta": 96.63}, "sites": [["C", "2a", -0.0042, 0, 0.1895], ["C", "2a", 0.0384, 0.5124, 0.6189], ["C", "2a", 0.0321, 0.8062, 0.0808], ["C", "2a", 0.0599, 0.6638, 0.6729], ["C", "2a", 0.1719, 0.9354, 0.1338], ["C", "2a", 0.206, 0.0135, 0.4343], ["C", "2a", 0.2629, 0.6601, 0.4226], ["C", "2a", 0.3903, 0.4697, 0.1154], ["C", "2a", 0.387, 0.9186, 0.8271], ["C", "2a", 0.4568, 0.5393, 0.3109], ["C", "2a", 0.4586, 0.6858, 0.3673], ["C", "2a", 0.4601, 0.6163, 0.0662], ["H", "2a", -0.0351, 0.7034, 0.1146], ["H", "2a", 0.0159, 0.7812, 0.6414], ["H", "2a", 0.0563, 0.3959, 0.6527], ["H", "2a", 0.0657, 0.395, 0.7767], ["H", "2a", 0.0761, 0.6447, 0.3909], ["H", "2a", 0.1322, 0.3654, 0.9511], ["H", "2a", 0.1711, 0.5575, 0.8421], ["H", "2a", 0.1965, 0.5134, 0.5845], ["H", "2a", 0.2352, 0.0398, 0.0998], ["H", "2a", 0.2067, 0.1186, 0.4748], ["H", "2a", 0.2516, 0.6754, 0.7013], ["H", "2a", 0.2185, 0.9008, 0.8558], ["H", "2a", 0.2307, 0.5014, 0.1464], ["H", "2a", 0.2739, 0.53, 0.2765], ["H", "2a", 0.3032, 0.5449, 0.4563], ["H", "2a", 0.3326, 0.3606, 0.0791], ["H", "2a", 0.3375, 0.8787, 0.1664], ["H", "2a", 0.3652, 0.0324, 0.4015], ["H", "2a", 0.3559, 0.1989, 0.5998], ["H", "2a", 0.4105, 0.0731, 0.9737], ["H", "2a", 0.4222, 0.8034, 0.335], ["H", "2a", 0.4241, 0.7994, 0.7994], ["H", "2a", 0.443, 0.2127, 0.8971], ["H", "2a", 0.4941, 0.4199, 0.3416], ["S", "2a", 0.1524, 0.156, 0.2537], ["S", "2a", 0.2034, 0.7176, 0.0073], ["S", "2a", 0.2576, 0.8266, 0.4938], ["S", "2a", 0.302, 0.0741, 0.7522]], "relaxed_in": "r²SCAN+rVV10", "starting_structure": "a measured one from the Crystallography Open Database"}, "values": {"band_gap_eV": 5.42, "gap_type": "direct", "valence_top_at": "near k = (0.5, 0.46, −0.52)", "conduction_bottom_at": "near k = (0.5, 0.46, −0.52)", "least_direct_gap_eV": 5.42, "band_gap_with_spin_orbit_eV": 5.42}, "ground_state": {"method": "r²SCAN+rVV10", "program": "dft", "energy_above_hull_meV_per_atom": 67, "band_gap_eV": 4.41, "magnetic_order": "none"}, "notes_on_the_results": {"notes": ["The valence bands are as high at the zone-boundary point k = (0.5, 0.5, 0), to within 0.01 eV.", "Spin–orbit coupling doesn't change the gap in r²SCAN on this structure, and so is taken not to change HSE06's.", "The remaining notes are on the crystal's structure and ground state.", "Its volume ends 7% smaller than in the measured structure from which it began. The calculation leaves out thermal and zero-point expansion."]}, "run_times": {"this_property": ["HSE06 single point with band energies (80 atoms, 8 k-points, bands at 5 k-points): 88 s on 32 vCPUs (Intel Xeon).", "r²SCAN single point, 2 runs (80 atoms): 13 s (12 k-points) and 42 s (56 k-points) on 16 vCPUs (Intel Xeon).", "r²SCAN single point with band energies, 3 runs (80 atoms, 12 k-points): from 57 s (bands at 44 k-points) to 69 s (bands at 45 k-points) on 16 vCPUs (Intel Xeon), summing to 3.1 min.", "r²SCAN+SOC single point with band energies (80 atoms, 12 k-points, with a search for the band edges over many further k-points): 8.2 min on 16 vCPUs (AMD EPYC).", "Together these used 4.0 vCPU-hours.", "Of these, the runs added for a study of the band edges with spin–orbit coupling (methods run: r²SCAN, r²SCAN+SOC) used 3.3 vCPU-hours.", "A calculation may also rest on runs that weren't added for it."]}}